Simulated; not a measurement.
{"formula": "GdInO3", "space_group": "P6_3cm", "property": "core-level binding energy in X-ray photoemission", "of": {"line": "O 1s"}, "method": {"name": "HSE06 without the valence electrons' spin–orbit coupling, with a core electron taken out of one atom in a supercell of 90 atoms, and the valence electrons relaxed (ΔSCF)", "program": "dft", "known_error": "In our tests without moments, this calculation in HSE06 missed 25 measured lines of B to Ti by 0.45 eV on average, mostly on the low side."}, "notes": ["The spins were started in the crystal's ferrimagnetic order.", "The hole leaves the supercell charged. The DFT code adds 0.40 eV for its periodic images, with the electrons' permittivity of 4.7 to 4.8 that it gives in PBEsol.", "Counted from the valence band's top, an energy tells as much of that top as of the atom's charge, and a spectrum that is counted from the Fermi level would lie higher.", "The sites of O are numbered as the structure lists them, and a value without a site is the mean over its atoms.", "The energies are the calculation's own, with no measured line to set their scale. In the supercell, the DFT code's search for a lower state of the electrons was off. Satellites, vibrations and surfaces are left out.", "The remaining notes are on the crystal's structure and ground state.", "The gap of an oxide of Zn, Cd, In or tetravalent Sn in r²SCAN is often half the real one.", "r²SCAN can choose the wrong magnetic order, or give one to a crystal that really has none."], "caution": "The crystal's structure or ground state is in some doubt; see the notes after the results.", "structure": {"cell": {"a": 6.358, "c": 12.344}, "sites": [["Gd", "2a", 0, 0, 0], ["Gd", "4b", "1/3", "2/3", 0.0363], ["In", "6c", 0.3335, 0, 0.2708], ["O", "2a", 0, 0, 0.3], ["O", "4b", "1/3", "2/3", 0.2452], ["O", "6c", 0.3065, 0, 0.101], ["O", "6c", 0.3611, 0, 0.4392]], "relaxed_in": "r²SCAN", "starting_structure": "a measured one from the Crystallography Open Database"}, "values": {"binding_energy_from_the_valence_band_top_eV": 526.33, "binding_energy_from_the_valence_band_top_by_site_eV": {"O1": 526.88, "O2": 526.8, "O3": 526.07, "O4": 526.09}, "counted_from": "the valence band's top"}, "ground_state": {"method": "r²SCAN", "program": "dft", "energy_above_hull_meV_per_atom": 0, "magnetic_order": "ferrimagnetic", "kind_of_order_is_decided_in_this_method": false}, "notes_on_the_results": {"notes": ["The same calculation in plain r²SCAN gives a mean of 527.79 eV. Part of that difference is the core's own, and alike in all of the element's crystals.", "The remaining notes are on the crystal's structure and ground state.", "Learned potentials relaxed some other structures of this formula and put them higher, and DFT didn't calculate them, so one may still be lower.", "The magnetic order is undecided, since the lowest states are too close to rank with confidence.", "The gap depends on the order: in r²SCAN and on the same k-points, another state, with opposed spins and no net moment, has a gap that is 0.12 eV wider."]}, "run_times": {"this_property": ["HSE06 single point (30 atoms, 24 k-points, spin-polarised): 1.7 min on 16 vCPUs (AMD EPYC).", "PBEsol DFPT permittivity and Born charges with their ground state (30 atoms, 75 k-points, 144-point k-mesh for the field's response in a reduced basis, spin-polarised): 8.4 min on 16 vCPUs (AMD EPYC).", "pydefect, image-charge correction: 2 s on 4 vCPUs (AMD EPYC).", "HSE06 ΔSCF core-level binding energy from a ground state and a core-hole run, 4 runs (90 atoms, 2×2×2 k-mesh, spin-polarised): 31 min to 2.3 h each on 32 vCPUs, summing to 5.1 h.", "r²SCAN single point (30 atoms, 24 k-points, spin-polarised): 32 s on 4 vCPUs (AMD EPYC).", "r²SCAN ΔSCF core-level binding energy from a ground state and a core-hole run, 4 runs (90 atoms, 2×2×2 k-mesh, spin-polarised): 3.6 to 5.9 min each on 16 vCPUs (AMD EPYC), summing to 19 min.", "Together these used 171 vCPU-hours."]}}